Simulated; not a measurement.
{"formula": "MgNbRuIr", "space_group": "F-43m", "property": "phonon-limited electrical resistivity", "method": {"name": "An attempt at harmonic phonons and their coupling to the electrons by linear response in PBEsol, with spin–orbit coupling, and then at the Boltzmann equation, whose result our own script scales to the converged plasma energy", "program": "dft"}, "notes": ["The second relaxation has no spin–orbit coupling.", "It's in PBEsol since we don't run r²SCAN's linear response with spin–orbit coupling."], "caution": "Some of these results are doubtful; see the notes after them.", "structure": {"cell": {"a": 6.244}, "sites": [["Mg", "4a", 0, 0, 0], ["Nb", "4b", 0.5, 0.5, 0.5], ["Ru", "4c", 0.25, 0.25, 0.25], ["Ir", "4d", 0.75, 0.75, 0.75]], "relaxed_in": "r²SCAN", "starting_structure": "a calculated one from the Open Quantum Materials Database"}, "values": {"resistivity_300K_microohm_cm": null}, "ground_state": {"method": "r²SCAN", "program": "dft", "energy_above_hull_meV_per_atom": 0, "magnetic_order": "none"}, "notes_on_the_results": {"notes": ["No value is given. It is a semimetal or a poor metal, with a plasma energy of 0.8 eV in PBEsol, whose few carriers depend too much on the functional and the mesh.", "The run's numbers follow all the same. They may be far off.", "The DFT code relaxed the crystal again in PBEsol, where its volume is 1.5% smaller. Linear response gave its harmonic phonons and their coupling to the electrons, with spin–orbit coupling, on a mesh that stands for a supercell 13 Å wide. The electrons' smearing of 0.4 eV, with which the phonons were calculated, can hide a weak charge-density wave. For the sums over the Fermi surface, the phonons and their coupling were interpolated onto a much denser mesh.", "By the Boltzmann equation, phonons give a perfect crystal 18.4 μΩ cm at 300 K.", "Carriers, in PBEsol: a plasma energy of 0.84 eV, 0.02 states per eV per atom at the Fermi level, and a root mean square speed of 0.44 × 10⁶ m/s.", "Scattering: λ = 0.02, and λ_tr = 0.01 with each collision counted by how much it turns the current. Half of λ_tr comes from phonons under 22.4 meV. The lifetime, by Drude's formula, is 378 fs.", "In μΩ cm, the resistivity is 1207 λ_tr over the square of the plasma energy in eV, times 0.94 for how fully 300 K excites the phonons, and times 0.77 for the rest: the current favours the states that scatter least, and the bands change within kT of the Fermi level. With only the temperature and the phonons' excitation changed, as in Ziman's formula, it rises by 0.375% per K at 300 K, and falls to 2.31 μΩ cm at 77 K, where that formula errs high. Half of the resistivity at 77 K comes from phonons under 19.4 meV.", "The mean free path, weighted by the current, is 259 nm. A square wire 8 nm wide along an edge of the cubic cell would have 241 μΩ cm, if its walls scatter every electron diffusely. Wires in other directions may differ: in our two tests on cubic metals, they gave up to 7% more in NiAl, and about twice as much in ReO₃.", "By Drude's formula, the resistivity is scaled from the plasma energy on the Fermi surface's mesh to the converged one. The mean free path isn't scaled, and its change with the mesh isn't given. With an eighth of the points on the mesh for the Fermi surface, the resistivity comes out 7% higher, and the wire's differs by 1%. That is usually mostly the coarser mesh's own error, and no error bar. The density of states on the mesh for the Fermi surface is 13% above the converged one, so λ is probably about as much too high. The figure that is given for the states at the Fermi level is the converged one, and not the mesh's. The phonons' own mesh wasn't refined. The phonons were calculated directly at none of the wavevectors that would double the primitive cell, so an instability there could be missed.", "The remaining notes are on the crystal's structure and ground state.", "Spin–orbit coupling takes the ground state's density of states at the Fermi level from 0.03 to 0.00 per eV per atom."], "on_the_method": {"known_error": "In our tests on 16 heavy metals it gave 0.6 to 1.3 times the measured resistivities, and typically 0.85 times. Those runs had passed the checks that this one failed."}}, "run_times": {"this_property": ["PBEsol single point (4 atoms, 5×5×5 k-mesh): 4 s on 4 vCPUs (Intel Xeon).", "PBEsol relaxation, 2 runs (4 atoms): 7 s (9×9×9 k-mesh, 5 steps) and 11 s (15×15×15 k-mesh, 2 steps) on 4 vCPUs (Intel Xeon).", "PBEsol+SOC DFPT electron–phonon coupling with its ground state, Boltzmann resistivity and Eliashberg equations (4 atoms, 9×9×9 k-mesh, 3×3×3 q-mesh, 22×22×22 fine k- and q-mesh): 37 min on 60 vCPUs (AMD EPYC).", "Together these used 38 vCPU-hours."]}}